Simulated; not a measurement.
{"formula": "V2Pd6Au", "space_group": "Fmmm", "property": "magnetocrystalline anisotropy and orbital moments", "method": {"name": "r²SCAN with spin–orbit coupling, in the projected form, by second variation, summed by tetrahedra", "program": "dft", "known_error": "On 20 ferromagnetic metals in our tests, given their measured structures and orders, it had the measured easy direction for 16 and the anisotropy constant within a factor of two for 10, but another order can reverse its sign. r²SCAN has no unique form for spins that can tilt. On 60 random magnets with small cells, in the DFT code but with smearing, older PAW data and coarser k-meshes, the spin–orbit part in its multicollinear form, which we trust less, differed from the projected form's by a median of 21%, and had the other sign for 6. In the projected form, second variation came within 10% of self-consistent runs for 56 of the 58 of those that had both."}, "notes": ["In the calculated order, spins are opposed in all of the V–V pairs at 2.83 Å and in none at 3.92 Å. The real crystal's pattern can be another.", "With so heavy an element, second variation can be a third off a self-consistent result.", "The anisotropy is for 0 K, and includes the dipolar energy. We haven't tested the orbital moments against measurements.", "An element's sites are numbered as they come in the structure.", "The remaining notes are on the crystal's structure and ground state.", "r²SCAN can give a metal moments that are too large, or that the real one lacks, and can choose the wrong order."], "structure": {"cell": {"a": 3.966, "b": 11.474, "c": 11.873}, "sites": [["V", "8i", 0, 0, 0.3348], ["Pd", "8h", 0, 0.3339, 0], ["Pd", "16m", 0, 0.16, 0.1706], ["Au", "4a", 0, 0, 0]], "relaxed_in": "r²SCAN", "starting_structure": "a calculated one from the Alexandria database"}, "values": {"anisotropy_constant_MJ_per_m3": 0.88, "anisotropy_energy_meV_per_magnetic_atom": 0.37, "easy_axis": "b", "hard_axis": "a", "direction_is_clear_of_the_k_point_error": true, "orbital_moments_μB": {"spins along b": {"V": 0.016, "Pd1": 0.007, "Pd2": 0.002, "Au": -0.011}, "spins along c": {"V": 0.02, "Pd1": 0.002, "Pd2": 0.007, "Au": -0.006}}}, "ground_state": {"method": "r²SCAN", "program": "dft", "energy_above_hull_meV_per_atom": 16, "magnetic_order": "antiferromagnetic"}, "notes_on_the_results": {"notes": ["Spin–orbit coupling is added to the collinear state by second variation. In r²SCAN the spin moments within atomic spheres are V ±1.72 μB.", "The easiest direction is b. Spins along c cost 0.369 meV per magnetic atom more, and along a, the hardest, 0.504. The barrier between the first two is K = 0.88 MJ/m³, to within about 0.03 from the k-points and how they are summed.", "In meV per magnetic atom, the energy along c less that along b is made of +0.340 from spin–orbit coupling in second variation with smearing, +0.021 from removing the smearing and +0.008 from the dipolar fields between the atoms (without a sample's shape). Half the change in each element's spin–orbit energy is V +0.040, Pd −0.053, Au +0.331. That splits what two elements cause together equally between them, and would add up to the first part if second order were exact.", "Orbital moments are means over a site's atoms, projected on orthogonalised (Löwdin) atomic orbitals, in second variation, and positive where parallel to the atom's spin.", "The dipolar part is summed over the spin density of the run without spin–orbit coupling. It leaves out each atom's field on itself, taking an atom to be all the points that lie nearest to it.", "In its projected form, r²SCAN sees the spin density only along the direction that is being tested, so a tilt of the spins away from that direction has no exchange field.", "The finest k-mesh has 1,728 points. The directions' energies are summed on it by tetrahedra, which have no smearing but converge more slowly with the k-mesh. The density, the spin and orbital moments and the elements' shares have a Gaussian smearing of 0.1 eV. The PAW data and the cutoff, of 462 eV, are the defaults of the DFT code."]}, "run_times": {"this_property": ["r²SCAN single point (18 atoms, 216 k-points, spin-polarised): 43 s on 8 vCPUs (Intel Xeon).", "NumPy and SciPy, dipolar sum over the spin density: 7 s on 8 vCPUs (Intel Xeon).", "r²SCAN single point with force-theorem magnetic anisotropy, continued from the converged state (18 atoms, 216 k-points, 1,728-point k-mesh for the non-self-consistent bands, spin-polarised): 14 min on 8 vCPUs (Intel Xeon).", "Together these used 2.0 vCPU-hours."]}}